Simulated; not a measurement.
{"formula": "Zr6Ru5Ir", "space_group": "Immm", "property": "orbital make-up of the electronic states", "method": {"name": "r²SCAN, with Löwdin's projections of the states", "program": "our DFT code", "known_error": "In our tests on 61 crystals, our DFT code and VASP agreed within 0.05 eV on a centre and 1 point on a share nine times in ten, but another choice of orbitals often changes a share by 10 to 60% of itself, and typically moves a centre by 0.1 eV, or by 0.3 for an early metal's d and 0.7 for a metal's p."}, "notes": ["Our DFT code projects the states on free atoms' orbitals, made orthogonal by Löwdin's method, and our own script averages over energy, so counts and shares are approximate.", "A shell's centre is the mean energy of the middle 80% of its filled states, over all its element's atoms, and its marks are the means around their 10% and 90% points. Its count includes its share of the bonds, so a formally empty shell has one too.", "Energies are from the Fermi level, and states are counted down to −12 eV, or −17 for Zr 4d. A shell may have gaps between its marks, so its centre is a mean and needn't be a level. Weight in a distant band can pull a mark far out, and the centre too.", "Densities of states are of both spins, and are converged to about 5%, except beside narrow peaks and in dips. Those at the Fermi level are averaged over about 0.1 eV, so beside a steep edge they take in its tail.", "The rest of the states lies in shells that aren't named, such as most elements' outer s, or in no orbital, as between the atoms. Most metals' empty p shells aren't projected on, so their neighbours' counts and shares take in part of that weight.", "These states are calculated without spin–orbit coupling, which would split Ir 5d."], "structure": {"cell": {"a": 4.61, "b": 6.545, "c": 13.828}, "sites": [["Zr", "4g", 0, 0.2478, 0], ["Zr", "8l", 0, 0.2511, 0.3325], ["Ru", "2b", 0, 0.5, 0.5], ["Ru", "4i", 0, 0, 0.1667], ["Ru", "4j", 0.5, 0, 0.3337], ["Ir", "2c", 0.5, 0.5, 0]], "relaxed_in": "r²SCAN", "starting_structure": "a calculated one from the Alexandria database"}, "values": {"filled_shells": {"Zr 4d": {"electrons_per_atom": 2.9, "centre_eV": -3.21, "lower_mark_eV": -4.9, "upper_mark_eV": -1.2}, "Ru 4d": {"electrons_per_atom": 7.4, "centre_eV": -2.97, "lower_mark_eV": -4.4, "upper_mark_eV": -1.7}, "Ir 5d": {"electrons_per_atom": 7.9, "centre_eV": -3.79, "lower_mark_eV": -4.9, "upper_mark_eV": -2.1}}, "states_at_the_fermi_level_per_eV_per_atom": 0.4, "mean_states_per_eV_per_atom_in_ranges_from_the_fermi_level": {"−1.5 to 0 eV": 0.32, "−0.3 to 0 eV": 0.3, "0 to 0.3 eV": 0.58, "0 to 1.5 eV": 1.16}, "shares_at_the_fermi_level_percent": {"Ru 4d": 42, "Zr 4d": 37, "Ir 5d": 10, "the rest": 10}, "states_at_the_fermi_level_per_eV_per_atom_of_its_element": {"Zr 4d": 0.3, "Ru 4d": 0.41, "Ir 5d": 0.51}}, "ground_state": {"method": "r²SCAN", "program": "our DFT code", "energy_above_hull_meV_per_atom": 17, "magnetic_order": "none"}, "notes_on_the_results": {"notes": ["Within 1.5 eV of the Fermi level the density of states, per eV and atom and averaged over about 0.1 eV, is highest (1.51) at +1.25 eV. Within 1.5 eV of the Fermi level it is lowest (0.20) at −0.30 eV."]}, "run_times": {"this_property": ["Our DFT code, r²SCAN single point with density of states (12 atoms, 8×8×8 k-mesh, 15×15×15 k-mesh for the density of states): 55 s on 16 vCPUs (AMD EPYC)."]}}